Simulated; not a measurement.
{"series": "Adatoms on Mo(110), with half a layer of O in threefold hollows (2×1)", "what_changes": "the adatom", "about": "These values are gathered from the members' own records, and the series may have further members that aren't given here. A pair of members is compared in the methods that have both. The methods disagree on it if two put it in opposite orders, each by more than any stated margin, and it's otherwise too close to tell if one is within that margin. Signs are counted likewise. A percentage is null where the mean size is within the margin. Agreement between methods doesn't show that they're right.", "quantities": [{"quantity": "barrier for hopping, in the easiest direction, in eV", "methods_and_checks": ["Plane-wave PAW in the DFT code. Sites and paths were searched on a learned potential that was corrected to each member's first method, and were converged in every semilocal one, while any hybrid's values are single points. A barrier for hopping is the highest saddle on the lowest route that was found from the adatom's lowest site to a copy of it, less that site's energy. On flat faces, mostly of metals, r²SCAN+rVV10's barriers have a median error of 26% against 87 measurements, which misses our mark of 20%. Only 9 of them weren't on metals."], "members": [{"member": "Mg", "r²SCAN+rVV10": 0.582, "rev-vdW-DF2": 0.489, "RPBE": 0.454}, {"member": "Al", "r²SCAN+rVV10": 0.446, "rev-vdW-DF2": 0.303, "RPBE": 0.28}, {"member": "Ti", "note": "Its own record lists a doubt, and the adatom is only metastable on the surface.", "r²SCAN+rVV10": 0.826, "rev-vdW-DF2": 0.783, "RPBE": 0.817}, {"member": "Mn", "note": "Its own record lists a doubt, and the adatom is only metastable on the surface.", "r²SCAN+rVV10": 0.427, "rev-vdW-DF2": 0.326, "RPBE": 0.248}, {"member": "Fe", "r²SCAN+rVV10": 0.582, "rev-vdW-DF2": 0.642, "RPBE": 0.541}, {"member": "Co", "note": "Its own record lists a doubt.", "r²SCAN+rVV10": 0.571, "rev-vdW-DF2": 0.697, "RPBE": 0.604}, {"member": "Ni", "note": "Its own record lists a doubt.", "r²SCAN+rVV10": 0.614, "rev-vdW-DF2": 0.563, "RPBE": 0.527}, {"member": "Cu", "r²SCAN+rVV10": 0.347, "rev-vdW-DF2": 0.304, "RPBE": 0.262}, {"member": "Rh", "note": "Its own record lists a doubt, and the adatom is only metastable on the surface. A rearranged structure has an adsorption energy of -5.00 eV in r²SCAN+rVV10.", "r²SCAN+rVV10": 0.89, "rev-vdW-DF2": 0.825, "RPBE": 0.778}, {"member": "Pd", "r²SCAN+rVV10": 0.611, "rev-vdW-DF2": 0.561, "RPBE": 0.5}, {"member": "Sb", "r²SCAN+rVV10": 0.714, "rev-vdW-DF2": 0.636, "RPBE": 0.622}, {"member": "Ir", "note": "Its own record lists a doubt, and the adatom is only metastable on the surface. A rearranged structure has an adsorption energy of -6.24 eV in r²SCAN+rVV10.", "r²SCAN+rVV10": 1.077, "rev-vdW-DF2": 1.004, "RPBE": 0.959}, {"member": "Pt", "note": "Its own record lists a doubt, and the adatom is only metastable on the surface. A rearranged structure has an adsorption energy of -5.69 eV in r²SCAN+rVV10.", "r²SCAN+rVV10": 0.822, "rev-vdW-DF2": 0.75, "RPBE": 0.689}], "agreement": {"margin": 0.02, "all methods": {"on_each_member's_sign": {"agree": 13, "disagree": 0}, "on_each_pair's_order": {"agree": 63, "disagree": 7, "too_close_to_tell": 8}}, "rev-vdW-DF2 against r²SCAN+rVV10": {"on_each_member's_sign": {"agree": 13, "disagree": 0}, "on_each_pair's_order": {"agree": 65, "disagree": 5, "too_close_to_tell": 8}, "mean_difference": -0.0482, "mean_absolute_difference_as_percent_of_the_mean_size": 11.7, "mean_absolute_difference_in_changes_between_members_as_percent_of_their_mean_size": 30.1}, "RPBE against r²SCAN+rVV10": {"on_each_member's_sign": {"agree": 13, "disagree": 0}, "on_each_pair's_order": {"agree": 64, "disagree": 4, "too_close_to_tell": 10}, "mean_difference": -0.0945, "mean_absolute_difference_as_percent_of_the_mean_size": 15.2, "mean_absolute_difference_in_changes_between_members_as_percent_of_their_mean_size": 28.5}}}, {"quantity": "barrier for hopping, in any other direction, in eV", "methods_and_checks": ["Plane-wave PAW in the DFT code. Sites and paths were searched on a learned potential that was corrected to each member's first method, and were converged in every semilocal one, while any hybrid's values are single points. A barrier for hopping is the highest saddle on the lowest route that was found from the adatom's lowest site to a copy of it, less that site's energy. On flat faces, mostly of metals, r²SCAN+rVV10's barriers have a median error of 26% against 87 measurements, which misses our mark of 20%. Only 9 of them weren't on metals."], "members": [{"member": "Mg", "r²SCAN+rVV10": 0.723, "rev-vdW-DF2": 0.525, "RPBE": 0.474}, {"member": "Al", "r²SCAN+rVV10": 0.798, "rev-vdW-DF2": 0.588, "RPBE": 0.548}, {"member": "Ti", "note": "Its own record lists a doubt, and the adatom is only metastable on the surface.", "r²SCAN+rVV10": 1.027, "rev-vdW-DF2": 0.978, "RPBE": 1.096}, {"member": "Mn", "note": "Its own record lists a doubt, and the adatom is only metastable on the surface.", "r²SCAN+rVV10": 0.501, "rev-vdW-DF2": 0.633, "RPBE": 0.665}, {"member": "Fe", "r²SCAN+rVV10": 0.846, "RPBE": 0.807}, {"member": "Co", "note": "Its own record lists a doubt.", "r²SCAN+rVV10": 1.051, "rev-vdW-DF2": 0.947, "RPBE": 1.319}, {"member": "Ni", "note": "Its own record lists a doubt.", "r²SCAN+rVV10": 1.032, "rev-vdW-DF2": 1.511}, {"member": "Cu", "r²SCAN+rVV10": 1.267, "rev-vdW-DF2": 1.292, "RPBE": 1.286}, {"member": "Rh", "note": "Its own record lists a doubt, and the adatom is only metastable on the surface. A rearranged structure has an adsorption energy of -5.00 eV in r²SCAN+rVV10.", "r²SCAN+rVV10": 1.681, "rev-vdW-DF2": 1.381, "RPBE": 1.282}, {"member": "Pd", "r²SCAN+rVV10": 2.249, "rev-vdW-DF2": 2.146, "RPBE": 2.0}, {"member": "Sb", "r²SCAN+rVV10": 2.397, "rev-vdW-DF2": 2.236, "RPBE": 2.256}, {"member": "Ir", "note": "Its own record lists a doubt, and the adatom is only metastable on the surface. A rearranged structure has an adsorption energy of -6.24 eV in r²SCAN+rVV10.", "r²SCAN+rVV10": 1.673, "rev-vdW-DF2": 1.591, "RPBE": 1.541}, {"member": "Pt", "note": "Its own record lists a doubt, and the adatom is only metastable on the surface. A rearranged structure has an adsorption energy of -5.69 eV in r²SCAN+rVV10.", "r²SCAN+rVV10": 2.494, "rev-vdW-DF2": 2.447, "RPBE": 2.482}], "agreement": {"margin": 0.02, "all methods": {"on_each_member's_sign": {"agree": 13, "disagree": 0}, "on_each_pair's_order": {"agree": 66, "disagree": 7, "too_close_to_tell": 4}}, "rev-vdW-DF2 against r²SCAN+rVV10": {"on_each_member's_sign": {"agree": 12, "disagree": 0}, "on_each_pair's_order": {"agree": 58, "disagree": 5, "too_close_to_tell": 3}, "mean_difference": -0.0515, "mean_absolute_difference_as_percent_of_the_mean_size": 11.2, "mean_absolute_difference_in_changes_between_members_as_percent_of_their_mean_size": 26.6}, "RPBE against r²SCAN+rVV10": {"on_each_member's_sign": {"agree": 12, "disagree": 0}, "on_each_pair's_order": {"agree": 60, "disagree": 4, "too_close_to_tell": 2}, "mean_difference": -0.0792, "mean_absolute_difference_as_percent_of_the_mean_size": 11.9, "mean_absolute_difference_in_changes_between_members_as_percent_of_their_mean_size": 28.3}}}, {"quantity": "adsorption energy, in eV", "methods_and_checks": ["Plane-wave PAW in the DFT code. Sites and paths were searched on a learned potential that was corrected to each member's first method, and were converged in every semilocal one, while any hybrid's values are single points. An adsorption energy is from the clean slab and the free atom, and is negative where the atom binds. Against 26 measured adsorption energies of metal atoms, nearly all on metals, r²SCAN+rVV10's median error is 26% (0.53 eV; always guessing the measured median gives 15%), and it binds too strongly in 21. That misses our mark of 10%."], "members": [{"member": "Mg", "r²SCAN+rVV10": -2.202, "rev-vdW-DF2": -1.846, "RPBE": -1.406}, {"member": "Al", "r²SCAN+rVV10": -3.56, "rev-vdW-DF2": -3.328, "RPBE": -2.78}, {"member": "Ti", "note": "Its own record lists a doubt, and the adatom is only metastable on the surface.", "r²SCAN+rVV10": -5.159, "rev-vdW-DF2": -5.684, "RPBE": -5.102}, {"member": "Mn", "note": "Its own record lists a doubt, and the adatom is only metastable on the surface.", "r²SCAN+rVV10": -2.735, "rev-vdW-DF2": -2.618, "RPBE": -2.079}, {"member": "Fe", "r²SCAN+rVV10": -3.356, "rev-vdW-DF2": -3.509, "RPBE": -2.778}, {"member": "Co", "note": "Its own record lists a doubt.", "r²SCAN+rVV10": -3.395, "rev-vdW-DF2": -3.694, "RPBE": -2.835}, {"member": "Ni", "note": "Its own record lists a doubt.", "r²SCAN+rVV10": -3.614, "rev-vdW-DF2": -3.917, "RPBE": -3.161}, {"member": "Cu", "r²SCAN+rVV10": -3.004, "rev-vdW-DF2": -2.712, "RPBE": -2.149}, {"member": "Nb", "note": "Its own record lists a doubt, and the adatom is only metastable on the surface. A rearranged structure has an adsorption energy of -5.72 eV in r²SCAN+rVV10.", "r²SCAN+rVV10": -5.589, "rev-vdW-DF2": -6.208, "RPBE": -5.309}, {"member": "Mo", "note": "Its own record lists a doubt, and the adatom is only metastable on the surface. A rearranged structure has an adsorption energy of -3.80 eV in r²SCAN+rVV10.", "r²SCAN+rVV10": -3.625, "rev-vdW-DF2": -4.53, "RPBE": -3.316}, {"member": "Ru", "note": "Its own record lists a doubt, and the adatom is only metastable on the surface. A rearranged structure has an adsorption energy of -5.07 eV in r²SCAN+rVV10.", "r²SCAN+rVV10": -4.685, "rev-vdW-DF2": -5.262, "RPBE": -4.153}, {"member": "Rh", "note": "Its own record lists a doubt, and the adatom is only metastable on the surface. A rearranged structure has an adsorption energy of -5.00 eV in r²SCAN+rVV10.", "r²SCAN+rVV10": -4.766, "rev-vdW-DF2": -5.139, "RPBE": -4.128}, {"member": "Pd", "r²SCAN+rVV10": -3.945, "rev-vdW-DF2": -3.618, "RPBE": -2.799}, {"member": "Sb", "r²SCAN+rVV10": -3.304, "rev-vdW-DF2": -3.38, "RPBE": -2.539}, {"member": "Ta", "note": "Its own record lists a doubt, and the adatom is only metastable on the surface. A rearranged structure has an adsorption energy of -7.05 eV in r²SCAN+rVV10.", "r²SCAN+rVV10": -6.892, "rev-vdW-DF2": -6.974, "RPBE": -6.188}, {"member": "W", "note": "Its own record lists a doubt, and the adatom is only metastable on the surface. A rearranged structure has an adsorption energy of -5.80 eV in r²SCAN+rVV10.", "r²SCAN+rVV10": -5.573, "rev-vdW-DF2": -6.187}, {"member": "Re", "note": "Its own record lists a doubt, and the adatom is only metastable on the surface.", "r²SCAN+rVV10": -5.326, "rev-vdW-DF2": -5.658, "RPBE": -4.588}, {"member": "Ir", "note": "Its own record lists a doubt, and the adatom is only metastable on the surface. A rearranged structure has an adsorption energy of -6.24 eV in r²SCAN+rVV10.", "r²SCAN+rVV10": -5.814, "rev-vdW-DF2": -6.107, "RPBE": -4.993}, {"member": "Pt", "note": "Its own record lists a doubt, and the adatom is only metastable on the surface. A rearranged structure has an adsorption energy of -5.69 eV in r²SCAN+rVV10.", "r²SCAN+rVV10": -5.469, "rev-vdW-DF2": -5.358, "RPBE": -4.386}], "agreement": {"margin": 0.02, "all methods": {"on_each_member's_sign": {"agree": 19, "disagree": 0}, "on_each_pair's_order": {"agree": 155, "disagree": 13, "too_close_to_tell": 3}}, "rev-vdW-DF2 against r²SCAN+rVV10": {"on_each_member's_sign": {"agree": 19, "disagree": 0}, "on_each_pair's_order": {"agree": 157, "disagree": 12, "too_close_to_tell": 2}, "mean_difference": -0.196, "mean_absolute_difference_as_percent_of_the_mean_size": 8.0, "mean_absolute_difference_in_changes_between_members_as_percent_of_their_mean_size": 29.3}, "RPBE against r²SCAN+rVV10": {"on_each_member's_sign": {"agree": 18, "disagree": 0}, "on_each_pair's_order": {"agree": 140, "disagree": 10, "too_close_to_tell": 3}, "mean_difference": 0.653, "mean_absolute_difference_as_percent_of_the_mean_size": 15.4, "mean_absolute_difference_in_changes_between_members_as_percent_of_their_mean_size": 21.0}}}]}